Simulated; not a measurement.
{"formula": "VPd2Pt3", "space_group": "P2_1/m", "property": "orbital make-up of the electronic states", "method": {"name": "r²SCAN, with Löwdin's projections of the states", "program": "our DFT code", "known_error": "In our tests on 61 crystals, our DFT code and VASP agreed within 0.05 eV on a centre and 1 point on a share nine times in ten, but another choice of orbitals often changes a share by 10 to 60% of itself, and typically moves a centre by 0.1 eV, or by 0.3 for an early metal's d and 0.7 for a metal's p."}, "notes": ["Our DFT code projects the states on free atoms' orbitals, made orthogonal by Löwdin's method, and our own script averages over energy, so counts and shares are approximate.", "A shell's centre is the mean energy of the middle 80% of its filled states, over all its element's atoms, and its marks are the means around their 10% and 90% points. Its count includes its share of the bonds, so a formally empty shell has one too.", "Energies are from the Fermi level, and states are counted down to −12 eV, or −17 for V 3d. A shell may have gaps between its marks, so its centre is a mean and needn't be a level. Weight in a distant band can pull a mark far out, and the centre too.", "Densities of states are of both spins, and are converged to about 5%, except beside narrow peaks and in dips. Those at the Fermi level are averaged over about 0.1 eV, so beside a steep edge they take in its tail.", "The rest of the states lies in shells that aren't named, such as most elements' outer s, or in no orbital, as between the atoms. Most metals' empty p shells aren't projected on, so their neighbours' counts and shares take in part of that weight.", "These states are calculated without spin–orbit coupling, which would split Pt 5d.", "The remaining notes are on the crystal's structure and ground state.", "r²SCAN can give a metal moments that are too large, or that the real one lacks, and can choose the wrong order."], "structure": {"cell": {"a": 5.533, "b": 3.877, "c": 8.257, "beta": 90.35}, "sites": [["V", "2e", 0.1267, 0.25, 0.2545], ["Pd", "2e", 0.1217, 0.25, 0.9191], ["Pd", "2e", 0.6282, 0.25, 0.587], ["Pt", "2e", 0.119, 0.25, 0.5852], ["Pt", "2e", 0.6327, 0.25, 0.2482], ["Pt", "2e", 0.6322, 0.25, 0.9089]], "relaxed_in": "r²SCAN", "starting_structure": "a calculated one from the Alexandria database"}, "values": {"filled_shells": {"V 3d": {"electrons_per_atom": 3.7, "centre_eV": -2.25, "lower_mark_eV": -5.3, "upper_mark_eV": -0.3}, "Pd 4d": {"electrons_per_atom": 9.2, "centre_eV": -3.18, "lower_mark_eV": -5.6, "upper_mark_eV": -1.0}, "Pt 5d": {"electrons_per_atom": 8.9, "centre_eV": -3.52, "lower_mark_eV": -5.8, "upper_mark_eV": -1.0}}, "states_at_the_fermi_level_per_eV_per_atom": 0.88, "mean_states_per_eV_per_atom_in_ranges_from_the_fermi_level": {"−1.5 to 0 eV": 1.12, "−0.3 to 0 eV": 1.0, "0 to 0.3 eV": 0.81, "0 to 1.5 eV": 0.8}, "shares_at_the_fermi_level_percent": {"Pt 5d": 41, "V 3d": 28, "Pd 4d": 23, "the rest": 8}, "states_at_the_fermi_level_per_eV_per_atom_of_its_element": {"V 3d": 1.47, "Pd 4d": 0.6, "Pt 5d": 0.73}}, "ground_state": {"method": "r²SCAN", "program": "our DFT code", "energy_above_hull_meV_per_atom": 14, "magnetic_order": "antiferromagnetic"}, "notes_on_the_results": {"notes": ["Within 1.5 eV of the Fermi level the density of states, per eV and atom and averaged over about 0.1 eV, is highest (1.59) at the lower end of that range. Within 1.5 eV of the Fermi level it is lowest (0.71) at +0.75 eV."]}, "run_times": {"this_property": ["Our DFT code, r²SCAN single point with density of states (24 atoms, 175 k-points, 864-point k-mesh for the density of states, spin-polarised): 6.3 min on 16 vCPUs (AMD EPYC)."]}}